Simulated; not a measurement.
{"formula": "Mg2SiS4", "space_group": "Pnma", "property": "band gap", "method": {"name": "HSE06, without phonons or spin–orbit coupling, but for the values that name the coupling", "program": "dft"}, "values": {"band_gap_eV": 4.03, "gap_type": "direct", "valence_top_at": "Γ", "conduction_bottom_at": "Γ", "least_direct_gap_eV": 4.03, "band_gap_with_spin_orbit_eV": 4.02}, "structure": {"cell": {"a": 12.721, "b": 7.435, "c": 5.927}, "sites": [["Mg", "4a", 0, 0, 0], ["Mg", "4c", 0.2312, 0.25, 0.4926], ["Si", "4c", 0.4105, 0.25, 0.906], ["S", "4c", 0.065, 0.25, 0.7388], ["S", "4c", 0.4077, 0.25, 0.2612], ["S", "8d", 0.1662, 0.5243, 0.2533]], "relaxed_in": "r²SCAN", "starting_structure": "a calculated one from the Materials Project"}, "ground_state": {"method": "r²SCAN", "program": "dft", "energy_above_hull_meV_per_atom": 0, "band_gap_eV": 3.46, "magnetic_order": "none"}, "notes_on_the_results": {"notes": ["The gap with spin–orbit coupling is HSE06's, less the 0.01 eV that the coupling takes from the gap in r²SCAN on this structure."], "on_the_method": {"known_error": "In our tests on crystals other than halides to which it gave 4 to 6 eV, HSE06 missed 14 measured band gaps by 0.4 eV on average, nearly always too narrow, and 28 edges of absorption by as much, either way."}}, "run_times": {"this_property": ["HSE06 single point (28 atoms, 18 k-points): 38 s on 32 vCPUs (AMD EPYC).", "r²SCAN+SOC single point with band energies (28 atoms, 16 k-points, with a search for the band edges over many further k-points): 8.0 min on 16 vCPUs (AMD EPYC).", "Together these used 2.5 vCPU-hours.", "Of these, the runs added for a study of the band edges with spin–orbit coupling (methods run: r²SCAN+SOC) used 2.1 vCPU-hours.", "A calculation may also rest on runs that weren't added for it."]}}